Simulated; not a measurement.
{"formula": "HfZrPdZn", "space_group": "P4mm", "property": "orbital make-up of the electronic states", "method": {"name": "r²SCAN, with Löwdin's projections of the states", "program": "our DFT code", "known_error": "In our tests on 61 crystals, our DFT code and VASP agreed within 0.05 eV on a centre and 1 point on a share nine times in ten, but another choice of orbitals often changes a share by 10 to 60% of itself, and typically moves a centre by 0.1 eV, or by 0.3 for an early metal's d and 0.7 for a metal's p."}, "notes": ["Our DFT code projects the states on free atoms' orbitals, made orthogonal by Löwdin's method, and our own script averages over energy, so counts and shares are approximate.", "A shell's centre is the mean energy of the middle 80% of its filled states, over all its element's atoms, and its marks are the means around their 10% and 90% points. Its count includes its share of the bonds, so a formally empty shell has one too.", "In our tests against measurement (in arXiv:1505.05245 and arXiv:2007.11150), r²SCAN put the d states of Zn and Cd 1.6 to 3.2 eV too high.", "Energies are from the Fermi level, and states are counted down to −12 eV, or −17 for Hf 5d, Zr 4d and Zn 3d. A shell may have gaps between its marks, so its centre is a mean and needn't be a level. Weight in a distant band can pull a mark far out, and the centre too.", "Densities of states are of both spins, and are converged to about 5%, except beside narrow peaks and in dips. Those at the Fermi level are averaged over about 0.1 eV, so beside a steep edge they take in its tail.", "The rest of the states lies in shells that aren't named, such as most elements' outer s, or in no orbital, as between the atoms. Most metals' empty p shells aren't projected on, so their neighbours' counts and shares take in part of that weight.", "These states are calculated without spin–orbit coupling, which would split Hf 5d."], "caution": "The crystal's structure or ground state is in some doubt; see the notes after the results.", "values": {"filled_shells": {"Hf 5d": {"electrons_per_atom": 3.2, "centre_eV": -2.55, "lower_mark_eV": -5.4, "upper_mark_eV": -0.4}, "Zr 4d": {"electrons_per_atom": 3.2, "centre_eV": -1.9, "lower_mark_eV": -4.8, "upper_mark_eV": -0.3}, "Pd 4d": {"electrons_per_atom": 9.2, "centre_eV": -4.02, "lower_mark_eV": -4.9, "upper_mark_eV": -2.5}, "Zn 3d": {"electrons_per_atom": 9.9, "centre_eV": -7.5, "lower_mark_eV": -7.6, "upper_mark_eV": -7.3}}, "states_at_the_fermi_level_per_eV_per_atom": 0.7, "mean_states_per_eV_per_atom_in_ranges_from_the_fermi_level": {"−1.5 to 0 eV": 0.66, "−0.3 to 0 eV": 0.61, "0 to 0.3 eV": 0.97, "0 to 1.5 eV": 0.86}, "shares_at_the_fermi_level_percent": {"Zr 4d": 40, "Hf 5d": 31, "Pd 4d": 10, "the rest": 19}, "states_at_the_fermi_level_per_eV_per_atom_of_its_element": {"Hf 5d": 0.86, "Zr 4d": 1.1, "Pd 4d": 0.27, "Zn 3d": 0.012}}, "structure": {"cell": {"a": 3.356, "c": 6.482}, "sites": [["Hf", "1a", 0, 0, 0], ["Zr", "1a", 0, 0, 0.497], ["Pd", "1b", 0.5, 0.5, 0.7766], ["Zn", "1b", 0.5, 0.5, 0.2425]], "relaxed_in": "r²SCAN", "starting_structure": "a calculated one from the Alexandria database"}, "ground_state": {"method": "r²SCAN", "program": "our DFT code", "energy_above_hull_meV_per_atom": 73, "magnetic_order": "antiferromagnetic", "kind_of_order_is_decided_in_this_method": false}, "notes_on_the_results": {"notes": ["Within 1.5 eV of the Fermi level the density of states, per eV and atom and averaged over about 0.1 eV, is highest (1.09) at +1.00 eV. Within 1.5 eV of the Fermi level it is lowest (0.51) at −1.40 eV.", "The remaining notes are on the crystal's structure and ground state.", "The magnetic order is undecided, since the lowest states are too close to rank with confidence. DFT often gives a metal weak moments that the real one lacks, so this one's may not be real.", "In its magnetic order, a distortion strains the crystal by up to 0.3%, which is averaged out in the structure that is given."]}, "run_times": {"this_property": ["Our DFT code, r²SCAN single point with density of states (8 atoms, 396 k-points, 2,420-point k-mesh for the density of states, spin-polarised): 89 s on 16 vCPUs (AMD EPYC)."]}}